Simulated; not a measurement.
{"series": "ZnO with n Cd on cation sites, in a cell of 48 formula units, as a film at -2% strain", "what_changes": "the number n", "about": "These values are gathered from the members' own records, and the series may have further members that aren't given here. A pair of members is compared in the methods that have both. The methods disagree on it if two put it in opposite orders, each by more than any stated margin, and it's otherwise too close to tell if one is within that margin. Signs are counted likewise. A percentage is null where the mean size is within the margin. Agreement between methods doesn't show that they're right.", "quantities": [{"quantity": "the wurtzite phase's gap, in eV", "methods_and_checks": ["DFT, from structures that the learned potential PET-MAD proposed. Each semilocal functional has its own relaxations, and any other method is a single point on those of r²SCAN+rVV10. A film is a bulk cell, strained from its own composition's stress-free wurtzite phase. The gap counts a defect's level. The nearest checks against measurements follow. The HSE06 gap, against AlScN, AlBN, AlYN and ZnMgO films: 12% off on 13 values (mark 10%); the changes are 39% off; 7 of 8 go the right way. This missed our marks."], "members": [{"member": "n = 0 (Zn48O48)", "r²SCAN+rVV10": 1.19, "r²SCAN": 1.23, "PBEsol": 0.69, "LDA": 0.78, "HSE06": 2.54, "G₀W₀@r²SCAN": 3.07}, {"member": "n = 4 (Zn44Cd4O48)", "r²SCAN+rVV10": 1.01, "r²SCAN": 1.05, "PBEsol": 0.53, "LDA": 0.6, "HSE06": 2.32}, {"member": "n = 12 (Zn36Cd12O48)", "r²SCAN+rVV10": 0.72, "r²SCAN": 0.77, "PBEsol": 0.27, "LDA": 0.31, "HSE06": 1.97}], "agreement": {"margin": 0.03, "all methods": {"on_each_member's_sign": {"agree": 3, "disagree": 0}, "on_each_pair's_order": {"agree": 3, "disagree": 0}}, "r²SCAN against r²SCAN+rVV10": {"on_each_member's_sign": {"agree": 3, "disagree": 0}, "on_each_pair's_order": {"agree": 3, "disagree": 0}, "mean_difference": 0.0433, "mean_absolute_difference_as_percent_of_the_mean_size": 4.5, "mean_absolute_difference_in_changes_between_members_as_percent_of_their_mean_size": 2.1}, "PBEsol against r²SCAN+rVV10": {"on_each_member's_sign": {"agree": 3, "disagree": 0}, "on_each_pair's_order": {"agree": 3, "disagree": 0}, "mean_difference": -0.477, "mean_absolute_difference_as_percent_of_the_mean_size": 49.0, "mean_absolute_difference_in_changes_between_members_as_percent_of_their_mean_size": 10.6}, "LDA against r²SCAN+rVV10": {"on_each_member's_sign": {"agree": 3, "disagree": 0}, "on_each_pair's_order": {"agree": 3, "disagree": 0}, "mean_difference": -0.41, "mean_absolute_difference_as_percent_of_the_mean_size": 42.1, "mean_absolute_difference_in_changes_between_members_as_percent_of_their_mean_size": 0.0}, "HSE06 against r²SCAN+rVV10": {"on_each_member's_sign": {"agree": 3, "disagree": 0}, "on_each_pair's_order": {"agree": 3, "disagree": 0}, "mean_difference": 1.3, "mean_absolute_difference_as_percent_of_the_mean_size": 133.9, "mean_absolute_difference_in_changes_between_members_as_percent_of_their_mean_size": 21.3}}}, {"quantity": "the barrier to uniform reversal by the layered hexagonal structure, in meV per formula unit", "methods_and_checks": ["DFT, from structures that the learned potential PET-MAD proposed. Each semilocal functional has its own relaxations, and any other method is a single point on those of r²SCAN+rVV10. A film is a bulk cell, strained from its own composition's stress-free wurtzite phase. A barrier is its top over the starting state, so it leaves out the larger climb from any lower structure on the way. Barriers have no measured values. The nearest checks against measurements follow, for r²SCAN+rVV10. The steepest slope of a uniform reversal's energy against its polarisation, in stress-free cells, against alloy films' coercive fields: 4.0 times as large on 9 values (mark 50%). This missed our marks. In clamped AlScN it's 6 times. Films switch by nuclei and moving walls. That slope's relative changes, against those of coercive fields: the changes are 39% off; 12 of 14 go the right way. This met our marks."], "members": [{"member": "n = 0 (Zn48O48)", "r²SCAN+rVV10": 385.1, "r²SCAN": 372.6, "PBEsol": 367.3, "LDA": 404.8, "HSE06": 411.2, "RPA@r²SCAN": 415.8}, {"member": "n = 4 (Zn44Cd4O48)", "r²SCAN+rVV10": 345.9, "r²SCAN": 334.3, "PBEsol": 319.5, "LDA": 348.6, "HSE06": 358.2}, {"member": "n = 12 (Zn36Cd12O48)", "r²SCAN+rVV10": 249.6, "r²SCAN": 298.3, "PBEsol": 301.4, "LDA": 297.7, "HSE06": 364.6}], "agreement": {"margin": 2.0, "all methods": {"on_each_member's_sign": {"agree": 3, "disagree": 0}, "on_each_pair's_order": {"agree": 2, "disagree": 1}}, "r²SCAN against r²SCAN+rVV10": {"on_each_member's_sign": {"agree": 3, "disagree": 0}, "on_each_pair's_order": {"agree": 3, "disagree": 0}, "mean_difference": 8.2, "mean_absolute_difference_as_percent_of_the_mean_size": 7.4, "mean_absolute_difference_in_changes_between_members_as_percent_of_their_mean_size": 45.2}, "PBEsol against r²SCAN+rVV10": {"on_each_member's_sign": {"agree": 3, "disagree": 0}, "on_each_pair's_order": {"agree": 3, "disagree": 0}, "mean_difference": 2.53, "mean_absolute_difference_as_percent_of_the_mean_size": 9.8, "mean_absolute_difference_in_changes_between_members_as_percent_of_their_mean_size": 57.7}, "LDA against r²SCAN+rVV10": {"on_each_member's_sign": {"agree": 3, "disagree": 0}, "on_each_pair's_order": {"agree": 3, "disagree": 0}, "mean_difference": 23.5, "mean_absolute_difference_as_percent_of_the_mean_size": 7.2, "mean_absolute_difference_in_changes_between_members_as_percent_of_their_mean_size": 33.5}, "HSE06 against r²SCAN+rVV10": {"on_each_member's_sign": {"agree": 3, "disagree": 0}, "on_each_pair's_order": {"agree": 2, "disagree": 1}, "mean_difference": 51.1, "mean_absolute_difference_as_percent_of_the_mean_size": 15.6, "mean_absolute_difference_in_changes_between_members_as_percent_of_their_mean_size": 75.8}}}, {"quantity": "the barrier on the lowest free path found, in meV per formula unit", "methods_and_checks": ["DFT, from structures that the learned potential PET-MAD proposed. Each semilocal functional has its own relaxations, and any other method is a single point on those of r²SCAN+rVV10. A film is a bulk cell, strained from its own composition's stress-free wurtzite phase. A barrier is its top over the starting state, so it leaves out the larger climb from any lower structure on the way. On a free path the rows of atoms needn't reverse in step, so its barrier depends on the cell's size. The main method is r²SCAN+rVV10. The other methods have only the saddle that is highest in the main one. Barriers have no measured values. The nearest checks against measurements follow, for r²SCAN+rVV10. The steepest slope of a uniform reversal's energy against its polarisation, in stress-free cells, against alloy films' coercive fields: 4.0 times as large on 9 values (mark 50%). This missed our marks. In clamped AlScN it's 6 times. Films switch by nuclei and moving walls. That slope's relative changes, against those of coercive fields: the changes are 39% off; 12 of 14 go the right way. This met our marks."], "members": [{"member": "n = 0 (Zn48O48)", "r²SCAN+rVV10": 80.5, "r²SCAN": 73.1, "PBEsol": 70.3, "LDA": 79.7, "HSE06": 67.6}, {"member": "n = 4 (Zn44Cd4O48)", "r²SCAN+rVV10": 73.2, "r²SCAN": 65.9, "PBEsol": 63.3, "LDA": 72.2, "HSE06": 59.3}, {"member": "n = 12 (Zn36Cd12O48)", "r²SCAN+rVV10": 70.6, "r²SCAN": 63.6, "PBEsol": 60.9, "LDA": 69.5, "HSE06": 58.4}], "agreement": {"margin": 2.0, "all methods": {"on_each_member's_sign": {"agree": 3, "disagree": 0}, "on_each_pair's_order": {"agree": 2, "disagree": 0, "too_close_to_tell": 1}}, "r²SCAN against r²SCAN+rVV10": {"on_each_member's_sign": {"agree": 3, "disagree": 0}, "on_each_pair's_order": {"agree": 3, "disagree": 0}, "mean_difference": -7.23, "mean_absolute_difference_as_percent_of_the_mean_size": 9.7, "mean_absolute_difference_in_changes_between_members_as_percent_of_their_mean_size": 4.0}, "PBEsol against r²SCAN+rVV10": {"on_each_member's_sign": {"agree": 3, "disagree": 0}, "on_each_pair's_order": {"agree": 3, "disagree": 0}, "mean_difference": -9.93, "mean_absolute_difference_as_percent_of_the_mean_size": 13.3, "mean_absolute_difference_in_changes_between_members_as_percent_of_their_mean_size": 5.1}, "LDA against r²SCAN+rVV10": {"on_each_member's_sign": {"agree": 3, "disagree": 0}, "on_each_pair's_order": {"agree": 3, "disagree": 0}, "mean_difference": -0.967, "mean_absolute_difference_as_percent_of_the_mean_size": 1.3, "mean_absolute_difference_in_changes_between_members_as_percent_of_their_mean_size": 3.0}, "HSE06 against r²SCAN+rVV10": {"on_each_member's_sign": {"agree": 3, "disagree": 0}, "on_each_pair's_order": {"agree": 2, "disagree": 0, "too_close_to_tell": 1}, "mean_difference": -13.0, "mean_absolute_difference_as_percent_of_the_mean_size": 17.4, "mean_absolute_difference_in_changes_between_members_as_percent_of_their_mean_size": 17.2}}}, {"quantity": "the polarisation that reverses by the layered hexagonal structure, in μC/cm²", "methods_and_checks": ["DFT, from structures that the learned potential PET-MAD proposed. Each semilocal functional has its own relaxations, and any other method is a single point on those of r²SCAN+rVV10. A film is a bulk cell, strained from its own composition's stress-free wurtzite phase. The nearest checks against measurements follow, for r²SCAN+rVV10. The polarisation, against the remanent one of AlScN, AlBN, AlYN, AlGdN, GaScN and ZnMgO films: 7% off on 15 values (mark 10%); the changes are 37% off; 6 of 6 go the right way. This met our marks."], "members": [{"member": "n = 0 (Zn48O48)", "r²SCAN+rVV10": 94.5, "r²SCAN": 93.6, "PBEsol": 94.4, "LDA": 97.3}, {"member": "n = 4 (Zn44Cd4O48)", "r²SCAN+rVV10": 92.5, "r²SCAN": 91.6, "PBEsol": 92.4, "LDA": 95.4}, {"member": "n = 12 (Zn36Cd12O48)", "r²SCAN+rVV10": 88.5, "r²SCAN": 87.6, "LDA": 91.5}], "agreement": {"margin": 0.3, "all methods": {"on_each_member's_sign": {"agree": 3, "disagree": 0}, "on_each_pair's_order": {"agree": 3, "disagree": 0}}, "r²SCAN against r²SCAN+rVV10": {"on_each_member's_sign": {"agree": 3, "disagree": 0}, "on_each_pair's_order": {"agree": 3, "disagree": 0}, "mean_difference": -0.9, "mean_absolute_difference_as_percent_of_the_mean_size": 1.0, "mean_absolute_difference_in_changes_between_members_as_percent_of_their_mean_size": 0.0}, "LDA against r²SCAN+rVV10": {"on_each_member's_sign": {"agree": 3, "disagree": 0}, "on_each_pair's_order": {"agree": 3, "disagree": 0}, "mean_difference": 2.9, "mean_absolute_difference_as_percent_of_the_mean_size": 3.2, "mean_absolute_difference_in_changes_between_members_as_percent_of_their_mean_size": 3.3}, "PBEsol against r²SCAN+rVV10": {"on_each_member's_sign": {"agree": 2, "disagree": 0}, "on_each_pair's_order": {"agree": 1, "disagree": 0}, "mean_difference": -0.1, "mean_absolute_difference_as_percent_of_the_mean_size": 0.1, "mean_absolute_difference_in_changes_between_members_as_percent_of_their_mean_size": 0.0}}}]}